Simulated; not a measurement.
{"formula": "CaPtSi2", "space_group": "Cmcm", "property": "Bader charges", "method": {"name": "r²SCAN, with Bader's analysis of the density", "program": "our DFT code", "known_error": "In our tests on over 100 crystals, our DFT code's and VASP's mean charges of an element differed by 0.01 e in the median, and by about 0.3 e at most, in perchlorates, where our DFT code's match a calculation with all the electrons."}, "notes": ["Sites are numbered by element in the order of the structure's list, and are given only where an element's atoms differ by 0.05 e or more.", "A Bader charge is not an oxidation state: in a salt it's usually smaller, and in an alloy it also counts how the atoms share the space.", "Our own script averages the atoms' charges, and gives any maximum of the density on a bond between two like atoms of a non-metal or metalloid to those atoms.", "Electrons between the atoms, as in an electride, count as an atom's unless the density has a maximum there.", "The values leave out spin–orbit coupling."], "structure": {"cell": {"a": 4.267, "b": 17.409, "c": 4.01}, "sites": [["Ca", "4c", 0, 0.1045, 0.25], ["Pt", "4c", 0, 0.3241, 0.25], ["Si", "4c", 0, 0.4618, 0.25], ["Si", "4c", 0, 0.7527, 0.25]], "relaxed_in": "r²SCAN", "starting_structure": "a calculated one from the Open Quantum Materials Database"}, "values": {"mean_charges_e": {"Ca": 1.41, "Pt": -2.07, "Si": 0.33}, "charges_of_unlike_sites_e": {"Si1": -0.39, "Si2": 1.05}, "mean_basin_volumes_Å3": {"Ca": 13.3, "Pt": 26.4, "Si": 17.4}}, "ground_state": {"method": "r²SCAN", "program": "our DFT code", "energy_above_hull_meV_per_atom": 10, "magnetic_order": "none"}, "run_times": {"this_property": ["Our DFT code, r²SCAN single point with Bader charges (8 atoms, 576 k-points): 17 s on 4 vCPUs (AMD EPYC)."]}}